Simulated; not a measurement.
{"formula": "C19H15F3N2", "space_group": "P-1", "property": "refractive index and optical absorption", "method": {"name": "r²SCAN+rVV10 by independent particles, moved to HSE06's gap, without excitons, local fields, phonons or spin–orbit coupling", "program": "dft", "known_error": "In our tests on three crystals of molecules or rare-gas atoms the refractive index was 6 to 9% too high, partly because their relaxed cells are denser than the measured ones."}, "notes": ["Local fields, which are strong in a molecule or a molecular ion, would lower the index most along its bonds, and can halve the birefringence.", "The onsets rest on HSE06's gap, which is too narrow in such crystals, and leave out excitons, which lower a real edge and so take back much of that error, or reverse it. In our two tests, that gap lay 0.3 and 0.4 eV above the measured edge of absorption.", "Coordinates of k are in the reciprocal axes of the conventional cell.", "The remaining notes are on the crystal's structure and ground state.", "In a crystal of molecules, the gap in r²SCAN+rVV10 was typically 35 to 45% narrower than by G₀W₀ in our tests."], "values": {"refractive_index_at_long_wavelengths": 1.78, "electronic_permittivity": 3.16, "refractive_index_at_589_nm": 1.84, "refractive_index_at_589_nm_by_polarisation": {"at 54° from a": 1.77, "at 42° from a": 1.79, "at 31° from c": 1.97}, "birefringence_at_long_wavelengths": 0.162, "birefringence_at_589_nm": 0.202, "abbe_number": 14, "onset_of_direct_absorption_at_1_per_μm_eV": 3.59, "onset_above_band_gap_eV": 0.05, "onset_of_direct_absorption_at_10_per_μm_eV": 3.66, "direct_absorption_at_589_nm_per_μm": 0, "efficiency_of_an_ideal_solar_cell_0.5_μm_thick_by_direct_absorption_percent": 0.9}, "structure": {"cell": {"a": 5.891, "b": 9.116, "c": 14.785, "alpha": 107.93, "beta": 90.91, "gamma": 90.42}, "sites": [["C", "2i", -0.0144, 0.4085, 0.2736], ["C", "2i", 0.0197, 0.1443, 0.9405], ["C", "2i", 0.0661, 0.4475, 0.7253], ["C", "2i", 0.064, 0.3558, 0.8694], ["C", "2i", 0.08, 0.6016, 0.2066], ["C", "2i", 0.1248, 0.6771, 0.6682], ["C", "2i", 0.1728, 0.3489, 0.2096], ["C", "2i", 0.229, 0.7485, 0.2404], ["C", "2i", 0.231, 0.4634, 0.1684], ["C", "2i", 0.2804, 0.0624, 0.6015], ["C", "2i", 0.2835, 0.1365, 0.532], ["C", "2i", 0.2898, 0.2107, 0.1868], ["C", "2i", 0.3881, 0.7151, 0.3907], ["C", "2i", 0.3906, 0.7884, 0.3202], ["C", "2i", 0.4079, 0.4431, 0.1057], ["C", "2i", 0.4406, 0.0994, 0.6746], ["C", "2i", 0.4496, 0.2475, 0.5362], ["C", "2i", 0.465, 0.1897, 0.1219], ["C", "2i", 0.4755, 0.6959, 0.9182], ["H", "2i", 0.1107, 0.9316, 0.0464], ["H", "2i", 0.1124, 0.4551, 0.9299], ["H", "2i", 0.1005, 0.2103, 1.0076], ["H", "2i", 0.1478, 0.0732, 0.894], ["H", "2i", 0.199, 0.3769, 0.6851], ["H", "2i", 0.1529, 0.975, 0.5988], ["H", "2i", 0.1587, 0.1073, 0.4746], ["H", "2i", 0.218, 0.2956, 0.8369], ["H", "2i", 0.2476, 0.1205, 0.2175], ["H", "2i", 0.2595, 0.6287, 0.3886], ["H", "2i", 0.339, 0.7146, 0.9687], ["H", "2i", 0.4371, 0.0427, 0.729], ["H", "2i", 0.4545, 0.5342, 0.0762], ["H", "2i", 0.4531, 0.3054, 0.4824], ["H", "2i", 0.4433, 0.918, 0.8973], ["N", "2i", 0.0869, 0.7507, 0.1029], ["N", "2i", 0.2263, 0.8233, 0.1791], ["F", "2i", 0.0115, 0.3161, 0.4052], ["F", "2i", 0.1717, 0.825, 0.7195], ["F", "2i", 0.3197, 0.6131, 0.6306]], "relaxed_in": "r²SCAN+rVV10", "starting_structure": "a measured one from the Crystallography Open Database"}, "ground_state": {"method": "r²SCAN+rVV10", "program": "dft", "energy_above_hull_meV_per_atom": 289, "magnetic_order": "none"}, "notes_on_the_results": {"notes": ["Every transition is moved up by 0.84 eV, which makes the least direct gap 3.59 eV, as in HSE06. The band gap in HSE06 is 3.54 eV, and without phonons nothing is absorbed between the two.", "The transition across r²SCAN+rVV10's least direct gap, at the zone-boundary point k = (0.5, 0, −0.5), is weak: its Kane energy 2|p|²/m is 0.42 eV, as a mean over polarisations. That is summed over the 2 transitions within about 0.03 eV of the lowest. The first transition at that point whose mean Kane energy is 1 eV or more lies 1.12 eV higher. But absorption is strong just above that gap, so the transition across the least direct gap doesn't describe the edge.", "Some polarisation reaches 1 per μm at 3.59 eV, and at 3.74 eV all of them do, a spread of 0.15 eV. The first polarisation lies at 42° from a and the last at 35° from b, 85° apart.", "Up to 11 eV, the mean ε₂, smoothed by 0.1 eV, has 6 peaks, of which the lowest in energy and the most prominent are 3.2 at 3.9 eV, 2.9 at 4.7 eV, 2.3 at 5.5 eV and 2.9 at 6.4 eV.", "The remaining notes are on the crystal's structure and ground state.", "Its volume ends 6% smaller than in the measured structure from which it began. The calculation leaves out thermal and zero-point expansion."]}, "run_times": {"this_property": ["HSE06 single point with band energies (78 atoms, 12 k-points, bands at 5 k-points): 55 s on 32 vCPUs (Intel Xeon).", "r²SCAN+rVV10 single point with independent-particle optics (78 atoms, 24 k-points, 12-point k-mesh for the optics, 307 bands, k·p interpolation between the k-points): 38 s on 16 vCPUs (AMD EPYC).", "r²SCAN+rVV10 single point with independent-particle optics (78 atoms, 24 k-points, 1 k-point for the optics, 108 empty bands): 74 s on 16 vCPUs (Intel Xeon).", "Together these used 59 vCPU-minutes."]}}